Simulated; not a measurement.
{"series": "The ions of MoOₙ(NMe2), in the gas", "what_changes": "the number of O ligands, n", "about": "These values are gathered from the members' own records, and the series may have further members that aren't given here. A pair of members is compared in the methods that have both. The methods disagree on it if two put it in opposite orders, each by more than any stated margin, and it's otherwise too close to tell if one is within that margin. Signs are counted likewise. A percentage is null where the mean size is within the margin. Agreement between methods doesn't show that they're right.", "quantities": [{"quantity": "the vertical ionisation energy, in eV", "methods_and_checks": ["Single points in PySCF, in a triple-zeta basis with diffuse functions (quadruple zeta for CCSD(T)), on ωB97X-D3(BJ) structures, with a shared spin–orbit shift and, unless the value is vertical, zero-point energy. A member may never have been made. The check that follows covers only the members that are marked as within it. On 24 measured vertical ionisation energies of transition metals' compounds (d⁰ and d¹⁰ halides and oxides, metallocenes and two carbonyls), ωB97M-V is off by a mean of 0.22 eV (2.3%), which passes the limit of 5% that was set beforehand, as do its trends."], "members": [{"member": "Mo(NMe2)", "note": "In the reference determinant of B2GP-PLYP-D3(BJ), Mo(NMe2)⁺ at the neutral's structure is a mixture of spins (⟨S²⟩ is 6.63, against 6.00 for a pure quintet), which makes B2GP-PLYP-D3(BJ) less sure.", "ωB97M-V": 6.19, "PBE0-D3(BJ)": 6.13, "r²SCAN-D4": 6.1, "B2GP-PLYP-D3(BJ)": 6.26, "CCSD(T)": 6.17}, {"member": "MoO(NMe2)", "ωB97M-V": 7.22, "PBE0-D3(BJ)": 7.28, "r²SCAN-D4": 7.33, "B2GP-PLYP-D3(BJ)": 7.14, "CCSD(T)": 7.27}, {"member": "MoO2(NMe2)", "ωB97M-V": 8.38, "PBE0-D3(BJ)": 8.31, "r²SCAN-D4": 8.16, "B2GP-PLYP-D3(BJ)": 7.96, "CCSD(T)": 8.18}], "agreement": {"margin": 0.05, "all methods": {"on_each_member's_sign": {"agree": 3, "disagree": 0}, "on_each_pair's_order": {"agree": 3, "disagree": 0}}, "PBE0-D3(BJ) against ωB97M-V": {"on_each_member's_sign": {"agree": 3, "disagree": 0}, "on_each_pair's_order": {"agree": 3, "disagree": 0}, "mean_difference": -0.0233, "mean_absolute_difference_as_percent_of_the_mean_size": 0.9, "mean_absolute_difference_in_changes_between_members_as_percent_of_their_mean_size": 5.9}, "r²SCAN-D4 against ωB97M-V": {"on_each_member's_sign": {"agree": 3, "disagree": 0}, "on_each_pair's_order": {"agree": 3, "disagree": 0}, "mean_difference": -0.0667, "mean_absolute_difference_as_percent_of_the_mean_size": 1.9, "mean_absolute_difference_in_changes_between_members_as_percent_of_their_mean_size": 15.1}, "B2GP-PLYP-D3(BJ) against ωB97M-V": {"on_each_member's_sign": {"agree": 3, "disagree": 0}, "on_each_pair's_order": {"agree": 3, "disagree": 0}, "mean_difference": -0.143, "mean_absolute_difference_as_percent_of_the_mean_size": 2.6, "mean_absolute_difference_in_changes_between_members_as_percent_of_their_mean_size": 22.4}, "CCSD(T) against ωB97M-V": {"on_each_member's_sign": {"agree": 3, "disagree": 0}, "on_each_pair's_order": {"agree": 3, "disagree": 0}, "mean_difference": -0.0567, "mean_absolute_difference_as_percent_of_the_mean_size": 1.2, "mean_absolute_difference_in_changes_between_members_as_percent_of_their_mean_size": 11.4}}}, {"quantity": "the adiabatic ionisation energy, in eV", "methods_and_checks": ["Single points in PySCF, in a triple-zeta basis with diffuse functions (quadruple zeta for CCSD(T)), on ωB97X-D3(BJ) structures, with a shared spin–orbit shift and, unless the value is vertical, zero-point energy. A member may never have been made. Each ion has the lowest form that any start reached. Other isomers weren't searched for, and may lie lower. The check that follows covers only the members that are marked as within it. On 23 measured adiabatic ionisation energies of transition metals' compounds (small oxides, carbonyls, Cp compounds and three monofluorides), ωB97M-V is off by a mean of 0.22 eV (2.9%), which passes the limit of 5% that was set beforehand, as do its trends."], "members": [{"member": "Mo(NMe2)", "ωB97M-V": 6.14, "PBE0-D3(BJ)": 6.09, "r²SCAN-D4": 6.07, "B2GP-PLYP-D3(BJ)": 6.14, "CCSD(T)": 6.06}, {"member": "MoO(NMe2)", "ωB97M-V": 7.11, "PBE0-D3(BJ)": 7.19, "r²SCAN-D4": 7.26, "B2GP-PLYP-D3(BJ)": 7.06, "CCSD(T)": 7.22}, {"member": "MoO2(NMe2)", "ωB97M-V": 8.09, "PBE0-D3(BJ)": 7.97, "r²SCAN-D4": 7.85, "B2GP-PLYP-D3(BJ)": 7.66, "CCSD(T)": 7.89}], "agreement": {"margin": 0.05, "all methods": {"on_each_member's_sign": {"agree": 3, "disagree": 0}, "on_each_pair's_order": {"agree": 3, "disagree": 0}}, "PBE0-D3(BJ) against ωB97M-V": {"on_each_member's_sign": {"agree": 3, "disagree": 0}, "on_each_pair's_order": {"agree": 3, "disagree": 0}, "mean_difference": -0.03, "mean_absolute_difference_as_percent_of_the_mean_size": 1.2, "mean_absolute_difference_in_changes_between_members_as_percent_of_their_mean_size": 10.3}, "r²SCAN-D4 against ωB97M-V": {"on_each_member's_sign": {"agree": 3, "disagree": 0}, "on_each_pair's_order": {"agree": 3, "disagree": 0}, "mean_difference": -0.0533, "mean_absolute_difference_as_percent_of_the_mean_size": 2.2, "mean_absolute_difference_in_changes_between_members_as_percent_of_their_mean_size": 20.0}, "B2GP-PLYP-D3(BJ) against ωB97M-V": {"on_each_member's_sign": {"agree": 3, "disagree": 0}, "on_each_pair's_order": {"agree": 3, "disagree": 0}, "mean_difference": -0.16, "mean_absolute_difference_as_percent_of_the_mean_size": 2.2, "mean_absolute_difference_in_changes_between_members_as_percent_of_their_mean_size": 22.1}, "CCSD(T) against ωB97M-V": {"on_each_member's_sign": {"agree": 3, "disagree": 0}, "on_each_pair's_order": {"agree": 3, "disagree": 0}, "mean_difference": -0.0567, "mean_absolute_difference_as_percent_of_the_mean_size": 1.8, "mean_absolute_difference_in_changes_between_members_as_percent_of_their_mean_size": 15.9}}}, {"quantity": "the adiabatic electron affinity, in eV", "methods_and_checks": ["Single points in PySCF, in a triple-zeta basis with diffuse functions (quadruple zeta for CCSD(T)), on ωB97X-D3(BJ) structures, with a shared spin–orbit shift and, unless the value is vertical, zero-point energy. A member may never have been made. Each ion has the lowest form that any start reached. Other isomers weren't searched for, and may lie lower. The check that follows covers only the members that are marked as within it. On 36 measured adiabatic electron affinities of transition metals' compounds (mostly oxides and carbonyls, with only two halides), ωB97M-V is off by a mean of 0.20 eV (9.8%), which passes the limit of 12% that was set beforehand, as do its trends."], "members": [{"member": "Mo(NMe2)", "note": "In the reference determinant of B2GP-PLYP-D3(BJ), Mo(NMe2)⁻ is a mixture of spins (⟨S²⟩ is 6.49, against 6.00 for a pure quintet), which makes B2GP-PLYP-D3(BJ) less sure.", "ωB97M-V": 0.66, "PBE0-D3(BJ)": 0.41, "r²SCAN-D4": 0.4, "B2GP-PLYP-D3(BJ)": 0.51, "CCSD(T)": 0.7}, {"member": "MoO(NMe2)", "note": "In the reference determinant of B2GP-PLYP-D3(BJ), MoO(NMe2)⁻ is a mixture of spins (⟨S²⟩ is 2.22, against 2.00 for a pure triplet), which makes B2GP-PLYP-D3(BJ) less sure.", "ωB97M-V": 0.85, "PBE0-D3(BJ)": 0.62, "r²SCAN-D4": 0.58, "B2GP-PLYP-D3(BJ)": 0.72, "CCSD(T)": 0.85}, {"member": "MoO2(NMe2)", "ωB97M-V": 1.62, "PBE0-D3(BJ)": 1.4, "r²SCAN-D4": 1.32, "B2GP-PLYP-D3(BJ)": 1.43, "CCSD(T)": 1.58}], "agreement": {"margin": 0.05, "all methods": {"on_each_member's_sign": {"agree": 3, "disagree": 0}, "on_each_pair's_order": {"agree": 3, "disagree": 0}}, "PBE0-D3(BJ) against ωB97M-V": {"on_each_member's_sign": {"agree": 3, "disagree": 0}, "on_each_pair's_order": {"agree": 3, "disagree": 0}, "mean_difference": -0.233, "mean_absolute_difference_as_percent_of_the_mean_size": 22.4, "mean_absolute_difference_in_changes_between_members_as_percent_of_their_mean_size": 3.1}, "r²SCAN-D4 against ωB97M-V": {"on_each_member's_sign": {"agree": 3, "disagree": 0}, "on_each_pair's_order": {"agree": 3, "disagree": 0}, "mean_difference": -0.277, "mean_absolute_difference_as_percent_of_the_mean_size": 26.5, "mean_absolute_difference_in_changes_between_members_as_percent_of_their_mean_size": 4.2}, "B2GP-PLYP-D3(BJ) against ωB97M-V": {"on_each_member's_sign": {"agree": 3, "disagree": 0}, "on_each_pair's_order": {"agree": 3, "disagree": 0}, "mean_difference": -0.157, "mean_absolute_difference_as_percent_of_the_mean_size": 15.0, "mean_absolute_difference_in_changes_between_members_as_percent_of_their_mean_size": 6.3}, "CCSD(T) against ωB97M-V": {"on_each_member's_sign": {"agree": 3, "disagree": 0}, "on_each_pair's_order": {"agree": 3, "disagree": 0}, "mean_difference": 0.0, "mean_absolute_difference_as_percent_of_the_mean_size": 2.6, "mean_absolute_difference_in_changes_between_members_as_percent_of_their_mean_size": 8.3}}}, {"quantity": "the peak of the total cross section for ionisation by electrons, in Å²", "methods_and_checks": ["The binary-encounter-Bethe (BEB) model, on PySCF's Hartree–Fock orbitals with its threshold moved to DFT's ionisation energy, or on G₀W₀'s levels from ωB97X-D3(BJ). Both have core potentials beyond Ne. On 1 measured peak cross section of a transition metal's compound, BEB on Hartree–Fock's levels is off by 0.30 Å² (2.0%), but that is too few to judge."], "members": [{"member": "Mo(NMe2)", "BEB on Hartree–Fock's levels": 14.2, "BEB on G₀W₀'s levels": 16.5}, {"member": "MoO(NMe2)", "BEB on Hartree–Fock's levels": 13.4, "BEB on G₀W₀'s levels": 15.8}, {"member": "MoO2(NMe2)", "BEB on Hartree–Fock's levels": 13.7, "BEB on G₀W₀'s levels": 16.1}], "agreement": {"BEB on G₀W₀'s levels against BEB on Hartree–Fock's levels": {"on_each_member's_sign": {"agree": 3, "disagree": 0}, "on_each_pair's_order": {"agree": 3, "disagree": 0}, "mean_difference": 2.37, "mean_absolute_difference_as_percent_of_the_mean_size": 17.2, "mean_absolute_difference_in_changes_between_members_as_percent_of_their_mean_size": 12.5}}}, {"quantity": "the mean static electronic polarisability, in Å³", "methods_and_checks": ["ωB97M-V without its VV10 term, in PySCF, with all electrons in x2c-TZVPPall and diffuse functions. The polarisability is the electronic part alone, from the dipole in small static fields. The check that follows covers only the members that are marked as within it. On 16 measured polarisabilities (of hydrides, halides, three metallocenes and OsO4), ωB97M-V is off by a mean of 0.31 Å³ (3.6%), which passes the limit of 6% that was set beforehand, as do its trends."], "members": [{"member": "Mo(NMe2)", "ωB97M-V": 15.8}, {"member": "MoO(NMe2)", "ωB97M-V": 13.2}, {"member": "MoO2(NMe2)", "ωB97M-V": 12.2}]}]}